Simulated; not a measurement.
{"what": "the Si 2p XPS line, atom by atom", "series": ["the Si 2p line in this stack, by the atom's bonds and depth, with typical atoms of the commonest and the most unlike bondings", "the core lines of HfO₂/SiO₂ on Si(001) and of stacks of the same bonding, by the channel's share of Ge", "the Si 2p line of a film, from that of the Si₀.₇₅Ge₀.₂₅ beside it, by the film", "the Si 2p line of Si in each bonding at an interface, from that of the Si₀.₇₅Ge₀.₂₅ there, by the stack"], "stack": "HfO₂/SiO₂ on Si₀.₇₅Ge₀.₂₅(001)", "model": "The clean cell has 289 atoms and is 10.9 × 10.9 Å in the plane. It repeats 16 Å of Si₀.₇₅Ge₀.₂₅, 6 Å of amorphous SiO₂, 10 Å of amorphous HfO₂ and 6 Å of amorphous SiO₂, with no vacuum. The cell is a periodic stack of 16 Å of Si₀.₇₅Ge₀.₂₅(001), at Si's r²SCAN lattice in the plane, and 10 Å of amorphous HfO₂, of about 9.5 g/cm³, with 6 Å of amorphous SiO₂ between them on each side. The alloy is ordered, and its outermost plane on each face is all Si. The channel's two faces have 24 Si–O and 4 Si–H bonds, and 2 Si–Si between their own atoms. The film has just enough oxygen to close every shell. The learned potentials NEP89 and PET-MAD melted the film and cooled it over about 160 ps, with restraints that kept the faces' chosen bonds, the layers and a small dipole, and kept it from crystallising. It was chosen from several such quenches for a clean gap and a weak field in the channel, in r²SCAN, as HfO₂/SiO₂ on Si(001), whose elements were then changed. r²SCAN made and undid 12 defects in it, to let it settle, and relaxed its atoms and its period. A real interface has many local structures, and this is only one model.", "method": "XPS binding energies by ΔSCF in VASP 6.6.1, with plane waves to 420 eV and PAW potentials, in the screened hybrid HSE06, the meta-GGA r²SCAN and the GGA PBEsol, each self-consistent. A binding energy is the total energy with one core electron taken from one atom, less the ground state's, with the atoms held. The valence electrons relax about the hole. The hole is spherical and has no spin, and the other core electrons are frozen, so there are no multiplets, spin–orbit splittings, satellites or widths. The structures were relaxed beforehand in our DFT code's HSE06. The runs have the one k-point (¼, ¼, ¼). The electron leaves the cell, and the hole's periodic images are removed by this study's own solution of Komsa and Pasquarello's model, with the layers' calculated optical permittivities. That leaves a lone hole at its nearest interface, with the thick layer on each side going on for ever, and with any layer of under 8.5 Å between them as it is. No layer has free carriers. The PAW files are Ge_d_GW, H, Hf_sv_GW, O and Si_GW. VASP's warning from BRMIX comes once, as a charged cell's run starts from neutral atoms' densities, and is harmless there. Where mixing didn't settle, a run went on by direct minimisation, and any error from FEXCP is that first try's.", "known_errors": "Against measurements, this study's HSE06 values (r²SCAN's at metals) were off on average by 0.32 eV (28.4%) in 55 shifts of atoms at interfaces or defects (with the right sign in 50 of the 51 of 0.3 eV or more), 0.33 eV (12.1%) in 16 shifts between layers (with the right sign in 16 of the 16 of 0.3 eV or more) and 0.42 eV (42% of a typical shift of 1 eV) in 38 lines counted from another element's or from a metal's Fermi level. Our marks are 25% with nine right signs in ten for each of the first two groups, and 0.5 eV for the third. By those, the first misses. Without GeO₂'s values, whose miss led us to change Ge's PAW file, the first group was 0.29 eV (26.6%) off, and the first misses. 49 more measured values have no calculated one. A measured peak's assignment to a bonding is itself often inferred, and some were measured on another shell, as Ga's and Ge's 3d. Of the shifts in the first two groups, Si's 36 were 0.20 eV (10.8%) off. As a test of the frozen core, HSE06's shifts between gas molecules were set against all-electron ΔSCF in PySCF: Si 2p was, on average over 5 shifts, 0.26 eV (12%) too large. In r²SCAN, a cell of twice the area moved six shifts in three clean stacks by up to 0.04 eV (4% of a shift of 1 eV), and a 4 × 4 mesh of k-points by up to 0.01. A shift between two layers includes this model's interface dipole. Its error can only be judged from the band offsets, which have the functional's own error too. In our DFT code's HSE06 its barrier for holes from amorphous HfO₂ into amorphous SiO₂, as a mean over its interfaces, is 0.54 eV (53%) under the median of 2 laboratories' measurements.", "conventions": "A shift is positive where the binding energy is higher, and counts from a layer's mean line in the clean stack: Si 2p from that of the Si₀.₇₅Ge₀.₂₅. A mean line is that of the layer's regular inner atoms, with their mean initial state and the mean screening of up to three of them. A shift's initial-state part is that of the core's Kohn–Sham level in the ground state, and its final-state part is the rest, which comes from how the hole is screened. Each binding energy is calculated as a difference from the same line in a gas, and put on an absolute scale by the measured Si 2p at 107.3 eV in SiH₄ (as given in Ozaki, arXiv:1607.05544, 2016). A shift uses no measured value. The valence edge of Si₀.₇₅Ge₀.₂₅ is its bulk's, at the layer's middle in the clean stack, in each functional's own bands, and a crystal's includes spin–orbit coupling. Its distance from this cell's last filled level is our DFT code's, with r²SCAN's for PBEsol. A measurement from the Fermi level is higher by that level's height over the edge. An IAO charge is an atom's charge in our DFT code's intrinsic atomic orbitals, in HSE06, without the hole. Atoms keep their numbers in the clean stack. A depth counts from the plane that divides two layers, which an interface's own atoms can lie on either side of. Interface 1 is the upper (001) face of Si₀.₇₅Ge₀.₂₅ under SiO₂. Interface 2 is the first interface of SiO₂ with HfO₂. Interface 3 is the second interface of SiO₂ with HfO₂. Interface 4 is the lower (001) face of Si₀.₇₅Ge₀.₂₅ under SiO₂.", "mean_lines": [{"line": "Si 2p", "layer": "Si₀.₇₅Ge₀.₂₅", "inner_atoms": 48, "of_which_a_hole_counts_in_the_mean": 1, "shift_eV": "the zero", "Si 2p binding energy from the valence edge of Si₀.₇₅Ge₀.₂₅, eV": {"HSE06": 99.41, "r²SCAN": 99.54, "PBEsol": 99.83}, "standard_deviation_of_their_initial_state_shifts_in_PBEsol_eV": 0.08, "slope_of_the_layer's_initial_state_shifts_along_z_in_PBEsol_eV_per_nm": 0.04, "part of the line that is screening by the other layers, in the continuum model, eV": 0.02}, {"line": "Si 2p", "layer": "amorphous SiO₂ between interfaces 1 and 2", "inner_atoms": 9, "of_which_a_hole_counts_in_the_mean": 3, "shift_eV": {"HSE06": 3.74, "r²SCAN": 3.82, "PBEsol": 3.44}, "Si 2p binding energy from the valence edge of Si₀.₇₅Ge₀.₂₅, eV": {"HSE06": 103.14, "r²SCAN": 103.36, "PBEsol": 103.27}, "standard_deviation_of_their_initial_state_shifts_in_PBEsol_eV": 0.21, "slope_of_the_layer's_initial_state_shifts_along_z_in_PBEsol_eV_per_nm": -0.34, "part of the line that is screening by the other layers, in the continuum model, eV": -0.55}, {"line": "Si 2p", "layer": "amorphous SiO₂ between interfaces 3 and 4", "inner_atoms": 8, "of_which_a_hole_counts_in_the_mean": 3, "shift_eV": {"HSE06": 3.93, "r²SCAN": 4.02, "PBEsol": 3.61}, "Si 2p binding energy from the valence edge of Si₀.₇₅Ge₀.₂₅, eV": {"HSE06": 103.34, "r²SCAN": 103.55, "PBEsol": 103.44}, "standard_deviation_of_their_initial_state_shifts_in_PBEsol_eV": 0.53, "slope_of_the_layer's_initial_state_shifts_along_z_in_PBEsol_eV_per_nm": -0.11, "part of the line that is screening by the other layers, in the continuum model, eV": -0.56}], "atoms_with_a_hole": [{"atom": "Si78", "place": "3.0 Å into the Si₀.₇₅Ge₀.₂₅ from interface 1", "bonds_angstrom": {"Si86": 2.335, "Si69": 2.369, "Si72": 2.382, "Ge87": 2.429}, "iao_charge": 0.03, "Si 2p shift, eV": {"HSE06": 0.22, "r²SCAN": 0.21, "PBEsol": 0.19}, "parts_of_PBEsol's_shift_eV": {"initial_state": 0.16, "final_state": 0.03}}, {"atom": "Si91", "place": "0.6 Å into the Si₀.₇₅Ge₀.₂₅ from interface 1", "bonds_angstrom": {"H102": 1.477, "O97": 1.66, "Si88": 2.32, "Ge81": 2.339}, "iao_charge": 0.69, "Si 2p shift, eV": {"HSE06": 0.95, "r²SCAN": 1.0, "PBEsol": 0.85}, "parts_of_PBEsol's_shift_eV": {"initial_state": 0.25, "final_state": 0.6}}, {"atom": "Si90", "place": "0.6 Å into the Si₀.₇₅Ge₀.₂₅ from interface 1", "bonds_angstrom": {"O101": 1.621, "O98": 1.633, "Si82": 2.327, "Ge81": 2.334}, "iao_charge": 1.09, "Si 2p shift, eV": {"HSE06": 1.51, "r²SCAN": 1.56, "PBEsol": 1.36}, "parts_of_PBEsol's_shift_eV": {"initial_state": 0.66, "final_state": 0.7}}, {"atom": "Si93", "place": "0.5 Å into the Si₀.₇₅Ge₀.₂₅ from interface 1", "bonds_angstrom": {"H104": 1.491, "Si82": 2.362, "Ge87": 2.412, "Si92": 2.435}, "iao_charge": 0.09, "Si 2p shift, eV": {"HSE06": 0.24, "r²SCAN": 0.24, "PBEsol": 0.17}, "parts_of_PBEsol's_shift_eV": {"initial_state": -0.01, "final_state": 0.18}}, {"atom": "Si275", "place": "1.8 Å into the amorphous SiO₂ from interface 1", "bonds_angstrom": {"O205": 1.617, "O214": 1.618, "O100": 1.634, "O103": 1.635}, "iao_charge": 1.83, "Si 2p shift, eV": {"HSE06": 3.7, "r²SCAN": 3.79, "PBEsol": 3.4}, "parts_of_PBEsol's_shift_eV": {"initial_state": 1.51, "final_state": 1.89}}, {"atom": "Si217", "place": "3.0 Å into the amorphous SiO₂ from interface 1", "bonds_angstrom": {"O221": 1.603, "O129": 1.627, "O237": 1.641, "O272": 1.643}, "iao_charge": 1.82, "Si 2p shift, eV": {"HSE06": 3.97, "r²SCAN": 4.06, "PBEsol": 3.67}, "parts_of_PBEsol's_shift_eV": {"initial_state": 1.64, "final_state": 2.03}}, {"atom": "Si254", "place": "2.5 Å into the amorphous SiO₂ from interface 2", "bonds_angstrom": {"O120": 1.602, "O241": 1.609, "O214": 1.621, "O156": 1.628}, "iao_charge": 1.83, "Si 2p shift, eV": {"HSE06": 3.59, "r²SCAN": 3.68, "PBEsol": 3.31}, "parts_of_PBEsol's_shift_eV": {"initial_state": 1.22, "final_state": 2.09}}, {"atom": "Si131", "place": "2.6 Å into the amorphous SiO₂ from interface 3", "bonds_angstrom": {"O161": 1.601, "O213": 1.61, "O276": 1.657, "O258": 1.679}, "iao_charge": 1.83, "Si 2p shift, eV": {"HSE06": 4.65, "r²SCAN": 4.72, "PBEsol": 4.27}, "parts_of_PBEsol's_shift_eV": {"initial_state": 2.26, "final_state": 2.01}}, {"atom": "Si154", "place": "2.5 Å into the amorphous SiO₂ from interface 4", "bonds_angstrom": {"O171": 1.604, "O180": 1.613, "O177": 1.643, "O118": 1.647}, "iao_charge": 1.8, "Si 2p shift, eV": {"HSE06": 3.17, "r²SCAN": 3.27, "PBEsol": 2.91}, "parts_of_PBEsol's_shift_eV": {"initial_state": 1.0, "final_state": 1.91}}, {"atom": "Si257", "place": "2.4 Å into the amorphous SiO₂ from interface 4", "bonds_angstrom": {"O177": 1.617, "O117": 1.622, "O223": 1.63, "O213": 1.633}, "iao_charge": 1.83, "Si 2p shift, eV": {"HSE06": 3.88, "r²SCAN": 3.97, "PBEsol": 3.57}, "parts_of_PBEsol's_shift_eV": {"initial_state": 1.58, "final_state": 1.99}}, {"atom": "Si8", "place": "0.3 Å into the Si₀.₇₅Ge₀.₂₅ from interface 4", "bonds_angstrom": {"O108": 1.625, "O118": 1.648, "Si11": 2.387, "Si14": 2.4}, "iao_charge": 1.08, "Si 2p shift, eV": {"HSE06": 1.84, "r²SCAN": 1.87, "PBEsol": 1.66}, "parts_of_PBEsol's_shift_eV": {"initial_state": 0.99, "final_state": 0.67}}, {"atom": "Si4", "place": "0.4 Å into the Si₀.₇₅Ge₀.₂₅ from interface 4", "bonds_angstrom": {"H114": 1.486, "O110": 1.632, "Ge10": 2.356, "Ge15": 2.364}, "iao_charge": 0.73, "Si 2p shift, eV": {"HSE06": 1.06, "r²SCAN": 1.12, "PBEsol": 0.95}, "parts_of_PBEsol's_shift_eV": {"initial_state": 0.4, "final_state": 0.55}}, {"atom": "Si1", "place": "0.5 Å into the Si₀.₇₅Ge₀.₂₅ from interface 4", "bonds_angstrom": {"O109": 1.626, "O111": 1.658, "Ge9": 2.328, "Ge10": 2.417}, "iao_charge": 1.09, "Si 2p shift, eV": {"HSE06": 1.87, "r²SCAN": 1.92, "PBEsol": 1.7}, "parts_of_PBEsol's_shift_eV": {"initial_state": 1.1, "final_state": 0.6}}, {"atom": "Si5", "place": "0.6 Å into the Si₀.₇₅Ge₀.₂₅ from interface 4", "bonds_angstrom": {"O115": 1.643, "Si14": 2.323, "Si13": 2.35, "Si6": 2.405}, "iao_charge": 0.58, "Si 2p shift, eV": {"HSE06": 0.93, "r²SCAN": 0.93, "PBEsol": 0.83}, "parts_of_PBEsol's_shift_eV": {"initial_state": 0.45, "final_state": 0.38}}, {"atom": "Si6", "place": "0.6 Å into the Si₀.₇₅Ge₀.₂₅ from interface 4", "bonds_angstrom": {"H116": 1.474, "Ge16": 2.358, "Ge9": 2.362, "Si5": 2.405}, "iao_charge": 0.11, "Si 2p shift, eV": {"HSE06": 0.0, "r²SCAN": 0.02, "PBEsol": -0.03}, "parts_of_PBEsol's_shift_eV": {"initial_state": -0.21, "final_state": 0.18}}, {"atom": "Si11", "place": "1.6 Å into the Si₀.₇₅Ge₀.₂₅ from interface 4", "bonds_angstrom": {"Si19": 2.385, "Si3": 2.386, "Si24": 2.387, "Si8": 2.387}, "iao_charge": -0.17, "Si 2p shift, eV": {"HSE06": -0.09, "r²SCAN": -0.11, "PBEsol": -0.1}, "parts_of_PBEsol's_shift_eV": {"initial_state": -0.2, "final_state": 0.1}}, {"atom": "Si12", "place": "1.8 Å into the Si₀.₇₅Ge₀.₂₅ from interface 4", "bonds_angstrom": {"Si3": 2.316, "Si20": 2.335, "Si2": 2.378, "Ge17": 2.41}, "iao_charge": -0.14, "Si 2p shift, eV": {"HSE06": -0.18, "r²SCAN": -0.19, "PBEsol": -0.17}, "parts_of_PBEsol's_shift_eV": {"initial_state": -0.27, "final_state": 0.1}}, {"atom": "Si24", "place": "3.1 Å into the Si₀.₇₅Ge₀.₂₅ from interface 4", "bonds_angstrom": {"Si27": 2.332, "Si11": 2.387, "Ge16": 2.394, "Ge32": 2.402}, "iao_charge": 0.05, "Si 2p shift, eV": {"HSE06": 0.06, "r²SCAN": 0.06, "PBEsol": 0.06}, "parts_of_PBEsol's_shift_eV": {"initial_state": 0.06, "final_state": 0.0}}, {"atom": "Si34", "place": "5.9 Å into the Si₀.₇₅Ge₀.₂₅ from interface 4", "bonds_angstrom": {"Si31": 2.326, "Ge45": 2.367, "Ge44": 2.369, "Ge26": 2.38}, "iao_charge": 0.07, "Si 2p shift, eV": {"HSE06": -0.08, "r²SCAN": -0.06, "PBEsol": -0.06}, "parts_of_PBEsol's_shift_eV": {"initial_state": -0.03, "final_state": -0.03}}, {"atom": "Si41", "place": "7.3 Å into the Si₀.₇₅Ge₀.₂₅ from interface 4", "bonds_angstrom": {"Si54": 2.36, "Si49": 2.363, "Si33": 2.365, "Si38": 2.369}, "iao_charge": 0.0, "Si 2p shift, eV": {"HSE06": 0.04, "r²SCAN": 0.03, "PBEsol": 0.03}, "parts_of_PBEsol's_shift_eV": {"initial_state": 0.01, "final_state": 0.02}}, {"atom": "Si42", "place": "7.3 Å into the Si₀.₇₅Ge₀.₂₅ from interface 4", "bonds_angstrom": {"Si33": 2.345, "Si50": 2.353, "Si36": 2.366, "Ge51": 2.388}, "iao_charge": 0.02, "Si 2p shift, eV": {"HSE06": 0.0, "r²SCAN": 0.0, "PBEsol": 0.0}, "parts_of_PBEsol's_shift_eV": {"initial_state": 0.0, "final_state": 0.0}}], "agreement_of_the_functionals_on_those_shifts": {"margin": 0.1, "all methods": {"on_each_atom's_sign": {"agree": 15, "disagree": 0, "too_close_to_tell": 6}, "on_each_pair's_order": {"agree": 190, "disagree": 0, "too_close_to_tell": 20}}, "r²SCAN against HSE06": {"on_each_atom's_sign": {"agree": 15, "disagree": 0, "too_close_to_tell": 6}, "on_each_pair's_order": {"agree": 192, "disagree": 0, "too_close_to_tell": 18}, "mean_difference": 0.0362, "mean_absolute_difference_as_percent_of_the_mean_size": 2.7, "mean_absolute_difference_in_changes_between_atoms_as_percent_of_their_mean_size": 2.6}, "PBEsol against HSE06": {"on_each_atom's_sign": {"agree": 15, "disagree": 0, "too_close_to_tell": 6}, "on_each_pair's_order": {"agree": 190, "disagree": 0, "too_close_to_tell": 20}, "mean_difference": -0.131, "mean_absolute_difference_as_percent_of_the_mean_size": 8.8, "mean_absolute_difference_in_changes_between_atoms_as_percent_of_their_mean_size": 7.9}}, "PBEsol's initial-state shifts of all the Si atoms, with no hole": [{"layer": "Si₀.₇₅Ge₀.₂₅", "bonded_to": "three Ge and one Si", "atoms": 4, "mean_eV": -0.01, "range_eV": [-0.03, 0.0]}, {"layer": "Si₀.₇₅Ge₀.₂₅", "bonded_to": "two Ge, one H and one O", "atoms": 1, "mean_eV": 0.4}, {"layer": "Si₀.₇₅Ge₀.₂₅", "bonded_to": "two Ge, one H and one Si", "atoms": 1, "mean_eV": -0.21}, {"layer": "Si₀.₇₅Ge₀.₂₅", "bonded_to": "two Ge and two O", "atoms": 2, "mean_eV": 0.97, "range_eV": [0.83, 1.1]}, {"layer": "Si₀.₇₅Ge₀.₂₅", "bonded_to": "two Ge and two Si", "atoms": 8, "mean_eV": 0.0, "range_eV": [-0.15, 0.11]}, {"layer": "Si₀.₇₅Ge₀.₂₅", "bonded_to": "one Ge, one H, one O and one Si", "atoms": 1, "mean_eV": 0.25}, {"layer": "Si₀.₇₅Ge₀.₂₅", "bonded_to": "two Si, one Ge and one H", "atoms": 1, "mean_eV": -0.01}, {"layer": "Si₀.₇₅Ge₀.₂₅", "bonded_to": "two O, one Ge and one Si", "atoms": 2, "mean_eV": 0.91, "range_eV": [0.66, 1.16]}, {"layer": "Si₀.₇₅Ge₀.₂₅", "bonded_to": "three Si and one Ge", "atoms": 28, "mean_eV": -0.07, "range_eV": [-0.46, 0.16]}, {"layer": "Si₀.₇₅Ge₀.₂₅", "bonded_to": "two O and two Si", "atoms": 6, "mean_eV": 0.9, "range_eV": [0.66, 1.18]}, {"layer": "Si₀.₇₅Ge₀.₂₅", "bonded_to": "three Si and one O", "atoms": 2, "mean_eV": 0.56, "range_eV": [0.45, 0.67]}, {"layer": "Si₀.₇₅Ge₀.₂₅", "bonded_to": "four Si", "atoms": 18, "mean_eV": -0.02, "range_eV": [-0.21, 0.12]}, {"layer": "amorphous SiO₂ between interfaces 1 and 2", "bonded_to": "four O", "atoms": 13, "mean_eV": 1.37, "range_eV": [0.93, 1.77]}, {"layer": "amorphous SiO₂ between interfaces 3 and 4", "bonded_to": "four O", "atoms": 13, "mean_eV": 1.54, "range_eV": [0.72, 2.31]}], "median minutes for one hole on 32 CPUs, with each functional starting from the last one's orbitals": {"PBEsol": 14.1, "r²SCAN": 9.7, "HSE06": 68.1}, "run_times": ["single points of the ground state in VASP, in PBEsol, then r²SCAN, then HSE06 (289 atoms): 5,301 s on 32 vCPUs (AMD EPYC).", "single points with a core hole in VASP, in PBEsol, then r²SCAN, then HSE06, 21 runs (289 atoms): 3,686 to 8,841 s each on 32 vCPUs (AMD EPYC, Intel Xeon)."]}